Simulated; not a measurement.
{"formula": "LaRuSn", "space_group": "C2/m", "property": "Mössbauer parameters", "of": {"nucleus": "119Sn"}, "method": {"name": "r²SCAN", "program": "dft", "known_error": "In our tests its isomer shifts missed 27 measured ones by 0.12 mm/s on average, and its splittings were typically a quarter off, and too large for tin(II)."}, "notes": ["The parameters are for atoms at rest. Velocities are for the γ ray of 23.87 keV. The splitting has the sign of eQVzz, for the excited level's tabulated quadrupole moment Q of −132 mb (Stone, IAEA, INDC(NDS)-0833, 2021).", "The isomer shift is against CaSnO₃ or SnO₂, from the density at the nucleus by a straight line that is fitted to the measured shifts of 27 sites. How well it ranks similar crystals hasn't been tested.", "Spin–orbit coupling is left out, which can move the gradients at and beside Sn. In our tests it moved some heavy elements' by next to nothing, and Bi's in Bi₂Se₃ by over half.", "Where the asymmetry is near 1, the signs and Vzz's axis say little."], "structure": {"cell": {"a": 11.87, "b": 4.865, "c": 5.178, "beta": 104.31}, "sites": [["La", "4i", 0.13, 0, 0.3288], ["Ru", "4i", 0.1882, 0, 0.8498], ["Sn", "4i", 0.4085, 0, 0.1744]], "relaxed_in": "r²SCAN", "starting_structure": "a calculated one from the Open Quantum Materials Database"}, "values": {"sites": {"Sn": {"isomer_shift_mm_per_s": 1.82, "quadrupole_splitting_mm_per_s": 1.66, "Vzz_1e21_V_per_m2": -18.0, "asymmetry": 0.85, "Vzz_axis": "along b"}}}, "ground_state": {"method": "r²SCAN", "program": "dft", "energy_above_hull_meV_per_atom": 0, "magnetic_order": "none"}, "notes_on_the_results": {"notes": ["By Löwdin's projections, Sn's valence shell holds 1.36 s and 2.78 p electrons, of which the p orbital along the axis of Vzz holds 1.01 electrons, and the two across it 0.88 each on average. These counts move charge from anions to cations, so they compare only between sites with like neighbours, and to about 0.03 electron. In our tests an imbalance of under 0.2 electron followed the gradient poorly. In a few test crystals an s electron was worth about +3.6 mm/s of shift, and a p electron −0.4."]}, "run_times": {"this_property": ["r²SCAN single point with electric field gradients, 2 runs (6 atoms): 17 s (1,350 k-points) and 39 s (2,808 k-points) on 16 vCPUs (AMD EPYC).", "r²SCAN single point (6 atoms, 640 k-points): 46 s on 4 vCPUs (AMD EPYC).", "Together these used 18 vCPU-minutes."]}}